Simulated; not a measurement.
{"formula": "MnB", "space_group": "Cmcm", "property": "barrier to an atom's migration", "of": {"atom": "B", "mechanism": "vacancy", "path": "the easiest that leads in all three directions"}, "method": {"name": "r²SCAN in a supercell, on paths from nudged elastic bands in the learned potential PET-OMat", "program": "The DFT code, with UPET 0.3.1 and ASE 3.30 for the paths", "known_error": ""}, "notes": ["The barrier is the least energy, above the lowest form of one isolated vacancy, at which the hops that were found join into one network in three directions. The energy to make the vacancy, its binding to other defects, and zero-point motion are left out.", "The supercell has 64 atoms and repeats every 8.4 Å, with the crystal's lattice held. The vacancy is neutral, since the crystal is a metal.", "The potential's own figures and the size corrections come from structures that the learned potential PET-OMat relaxed and DFT didn't. The potential was trained on PBE.", "Each energy has its own size correction, for the strain between the defect and its periodic copies, which the potential finds in a cell of 320 atoms.", "The search follows a limited number of forms and hops, and can miss a lower path.", "Fixed settings of the search for hops, unless a run says otherwise: BFGS relaxes the defect's forms to 0.015 eV/Å or for 150 steps, whichever comes first. Each hop is first relaxed halfway along, in up to 5 of the roomiest ways past the atoms in between. Only hops that may bear on a barrier, and a few more, get a band, by one of those ways. Another way gets one only if its middle lies below that band's top, so a lower way can be missed. A band starts with 5 to 9 images between its ends, and has springs of 1 eV/Å² and the improved tangent. FIRE moves it to 0.3 eV/Å or for 25 steps, and then, with its top image climbing and looser limits for the others, to 0.04 eV/Å or for 80 steps. A band that passes a resting place is split there. A top image that hasn't settled is then moved on its own, by BFGS. A hop is given up if its ends relax to other places, if over 0.12 eV/Å is left on its top image, or if an atom jumps over 2.2 Å between images. In a larger cell BFGS relaxes each form and saddle to 0.01 eV/Å or for 110 steps, with a saddle kept from moving along its unstable mode, or along its band if none is found. It counts as lost there if its fastest atom's distance to one of its 4 nearest neighbours changes by over 0.3 Å. Any band still running 120 minutes into the search is stopped, and so is any relaxation at 180 minutes.", "Fixed settings of the denser bands in PET-OMat: up to 12 hops that still have no saddle, and may decide the easiest path or the barrier that was asked for, get such bands from two starts, and keep the lower. Those have 7 to 35 images between their ends, whatever number the run has set, and springs of 5 eV/Å². FIRE moves them whole for up to 250 steps, and only then do their top images climb, by BFGS. They are given up 220 minutes into the search, and in this potential the search's other two limits on time are 180 minutes longer than usual.", "Fixed settings of DFT's correction of a hop: it takes up to 10 quasi-Newton steps, which start from the potential's force constants and move no atom over 0.2 Å. They end once the next is predicted to change the energy by under 0.02 eV, or 0.06 after the last that is allowed, and that change is added. A saddle whose first forces reach 0.15 eV/Å (rms) is also tested by a step off it, if any step is left.", "The remaining notes are on the crystal's structure and ground state.", "r²SCAN can give a metal moments that are too large, or that the real one lacks, and can choose the wrong order."], "structure": {"cell": {"a": 2.972, "b": 7.625, "c": 2.945}, "sites": [["Mn", "4c", 0, 0.1441, 0.25], ["B", "4c", 0, 0.4316, 0.25]], "relaxed_in": "r²SCAN", "starting_structure": "a calculated one from the Materials Cloud three-dimensional crystals database, as copied in the data set Massive Atomic Diversity"}, "values": {"barrier_in_all_three_directions_eV": 3.89, "hops_calculated_in_DFT": [{"between": "two B sites", "length_Å": 3.47, "saddle_above_the_lowest_form_eV": 3.89}, {"between": "two B sites", "length_Å": 4.09, "direction": "along ⟨110⟩", "saddle_above_the_lowest_form_eV": 4.27}], "neighbours_of_the_moving_atom": {"at_the_limiting_saddle": "2 B at 1.85 to 1.98 Å and 4 Mn at 1.85 to 1.92 Å", "nearest_other_atom_there": "B at 2.56 Å", "nearest_B_there_had_they_not_moved": "1.96 to 2.09 Å", "nearest_B_when_it_is_on_its_lattice_site": "2 at 1.80 Å"}, "size_correction_in_the_barrier_eV": 0.02, "by_the_learned_potential_alone": {"barrier_in_all_three_directions_eV": 3.45, "energies_along_the_limiting_hop_without_size_correction_eV": [0.0, 1.09, 2.72, 3.22, 3.43, 3.14, 2.59, 1.08, 0.0], "limiting_hop_bows_by_Å": 1.1}}, "ground_state": {"method": "r²SCAN", "program": "dft", "energy_above_hull_meV_per_atom": 11, "magnetic_order": "ferromagnetic"}, "notes_on_the_results": {"notes": ["The path also needs 1 other kind of hop, with a lower saddle, which this calculation left to the potential.", "The supercell's net moment is 68.0 μB with the vacancy at rest, and 67.4 at the saddle. Each was started from one pattern of spins, and other states of the spins or orbitals, which weren't searched, could shift the barrier.", "On the potential's vacancy and saddle, r²SCAN found forces of 0.17 eV/Å (rms). Relaxing them in r²SCAN moved atoms by up to 0.11 Å. That took 1 step for the vacancy and 2 steps for the saddle.", "Of 6 candidate hops, the potential has a finished band for 5. With no correction for the cell's size, it has the limiting hop's top at 3.43 eV. The lowest hops that this calculation left to the potential are one of 1.80 Å in the bc plane, with its top at 0.85 eV; one of 2.97 Å along a, at 2.88 eV; one of 4.18 Å along ⟨101⟩, at 5.79 eV. Those with no finished band include one of 3.48 Å, whose roughly relaxed middle lies at 4.92 eV.", "The easiest path, which crosses the crystal along c, takes 0.97 eV, by a calculation that rests partly on structures which only the potential relaxed.", "The potential's own barrier is rough, as any over 3 eV is, since a potential learns few cells that are so squeezed. PET-OMat takes no spins as input, and learned mostly from parallel ones.", "In the supercell the potential has 0.85 eV for the saddle that limits its own easiest path, and on the same structures, with no atom moved, a second potential, MACE-MPA-0, has 0.75 eV.", "The remaining notes are on the crystal's structure and ground state.", "The crystal lies 11 meV per atom above another structure of this formula, a measured one (COD 4003013) in space group Pnma."]}, "run_times": {"this_property": ["The learned potential PET-OMat, relaxations and nudged elastic bands for a vacancy's hops, then single points of the smaller cell in MACE-MPA-0 (63 atoms, at least 5 paths, minima and saddles relaxed again with 319 atoms): 6.2 min on 16 vCPUs (AMD EPYC).", "The learned potential PET-OMat, finite-difference Hessian to precondition DFT's steps, 3 runs (63 atoms): 47 to 61 s each on 4 vCPUs (AMD EPYC), summing to 2.7 min.", "r²SCAN single point, 9 runs (63 atoms, 5×5×5 k-mesh, spin-polarised): 1.9 to 4.8 min each on 16 vCPUs (AMD EPYC), summing to 31 min.", "Together these used 10 vCPU-hours."]}}